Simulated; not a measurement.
{"step": "AlH3Cl* + TiCl3* → TiHCl3* + AlH2Cl*", "face": "Al₃Ti(110)", "about": "Part of a network of reactions for the thermal atomic layer deposition of Al3Ti on itself. The slab was cut from the crystal at rev-vdW-DF2's lattice (a = 3.833, c = 8.610 Å), and is 8.1 Å thick, with its lowest 57% of atoms held and Al outermost. In rev-vdW-DF2 it had the lowest surface energy of 23 endings of 9 low-index faces that aren't polar, each in its smallest cell, at chemical potentials midway between those of the film's equilibria with its two neighbouring solids. In rev-vdW-DF2's tests of this slab with Cl, CO and an adatom, a finer k-mesh than the energies' moved an energy of adsorption by up to 0.03 eV (1.9%), a wider cell (where the site was the same) by 0.007 eV (0.5%), and more held layers by 0.07 eV (4.5%), where the percentages are of those energies' mean size.", "method": "Plane-wave PAW DFT in our DFT code. rev-vdW-DF2 made the structures and vibrations, from starts that learned potentials proposed, and r²SCAN+rVV10, optB88-vdW and RPBE are single points on those structures. optB88-vdW is close kin to rev-vdW-DF2, so their agreement shows little, and RPBE has no dispersion, so it binds large fragments too weakly. A star marks what is adsorbed. Each fragment is alone in its cell on a clean face, where a film that grows is crowded and rough. Energies are electronic, with no zero-point energy unless they say so. The slab is Al66Ti18, with its lowest 48 atoms held, in a cell of 1.40 nm² by 25 Å, with a dipole correction. Its k-mesh is 2×2 shifted for structures and 3×3 shifted for energies, which are extrapolated from a Gaussian smearing of 0.2 eV. Each energy had a search for lower electronic states. rev-vdW-DF2's also tested for a magnet, and the other methods have spin only where it found one. Wavenumbers are with the slab held still, so by the reduced mass the stretch of a bond to one of its atoms is too low, by up to about half where that atom is much the lighter. Reactants and products are each at their lowest found, and apart, from runs that aren't among those timed here. Atoms count as bonded within 1.22 times the sum of their covalent radii plus 0.1 Å, and hollows of different stacking aren't told apart.", "search": "The learned potential PET-MAD began 18 scans and 40 guesses with the bonds half made, and refined the lowest, which it also tried at 24 other places. Another learned potential climbed from 32 copies of the lowest tops. DFT tried 4 of the lowest paths, and a lower one may exist. Moves between sites and conformers are taken to be faster than the step. One calculator jumped between all these structures, which is the likely cause of any warning on its trajectory's energy.", "known_errors": ["Against 15 barriers of small molecules on Ru, Rh, Ir and NiAl, derived from measurements (three are those of functionals that match molecular beams, one of them RPBE), the mean absolute error was 0.41 eV (46% of the mean size) in rev-vdW-DF2, 0.50 (55%) in r²SCAN+rVV10, 0.35 (39%) in optB88-vdW and 0.16 (18%) in RPBE. On average rev-vdW-DF2 put the 7 from the gas 0.56 eV (77%) too low, the 5 splittings on the surface 0.29 eV (31%) too low and the 3 recombinations 0.28 eV (22%) too high. In rev-vdW-DF2, 29 differences between them of over 0.2 eV (0.87 on average) were 58% off, and 86% had the right sign. So rev-vdW-DF2 missed our pass mark (0.2 eV and 25%, with differences under 50% off and 85% right in sign). RPBE met it. Trends between faces are barely tested. No measured case had a halogen, a precursor or a large ligand, or was on Mo or a silicide.", "In all 26 whole reactions that were checked against tabulated enthalpies (of metal halides, carbonyls and RuO₄), all four methods put the way from the gaseous precursor to the film too far uphill, by a mean 1.6 to 1.9 eV a molecule (47% to 57% of the mean size). Their spread doesn't show this error, and how it's shared among the steps is unknown.", "A random 162 steps were searched again on PET-MAD alone, about three times as hard and from another seed. In rev-vdW-DF2 its top was over 0.1 eV lower (about 14% of a typical barrier) in 24, and that much higher in 11. Only 10 of the lower ones were converged saddles that lead to the products, and those were at most 0.5 eV lower.", "As a test of the program alone, VASP made r²SCAN+rVV10 single points on the same structures for 1099 steps of smaller fragments without spin. Its barriers differed from our DFT code's by a mean 0.004 eV (0.6% of their mean size), and by at most 0.03."], "outcome": "The top is a saddle that was converged on DFT's forces, with a negative curvature along its mode. DFT relaxations from its two sides gave the structures before and after it. Those could stop at 0.05 eV/Å, so either may be a shelf and no true minimum. It's the highest point of a path of several stages, not all of which DFT followed.", "top_above_the_reactants_eV": {"rev-vdW-DF2": 0.53, "r²SCAN+rVV10": 0.75, "optB88-vdW": 0.52, "RPBE": 0.71, "range": "0.23 eV, 37% of their mean size (0.23 eV without RPBE)"}, "reaction_energy_eV": {"rev-vdW-DF2": -0.49, "r²SCAN+rVV10": -0.4, "optB88-vdW": -0.52, "RPBE": -0.51, "range": "0.12 eV, 25% of their mean size (0.12 eV without RPBE)", "signs": "agree"}, "rates": {"about": "By transition-state theory, at kT/h over the highest in free energy of the top and the two sides, with no tunnelling, diffusion or count of equivalent paths. Where two fragments meet, a constant is per site, and is to be multiplied by both coverages. The adsorbate's atoms vibrate harmonically on a rigid slab, with imaginary modes and those under 50 cm⁻¹ raised to that, which understates the entropy of what is loosely bound.", "°C": [200, 300, 400], "forward": {"rev-vdW-DF2_zero_point_change_to_the_top_eV": -0.01, "rev-vdW-DF2_prefactor_over_the_top_at_300_°C_per_s": "3.2e+12", "log10_rate_constant_per_s": {"rev-vdW-DF2": [6.9, 7.9, 8.6], "r²SCAN+rVV10": [4.6, 6.0, 7.0], "optB88-vdW": [7.0, 8.0, 8.7], "RPBE": [5.0, 6.3, 7.2], "range": [2.4, 2.0, 1.7], "range_without_RPBE": [2.4, 2.0, 1.7]}}, "backward": {"rev-vdW-DF2_zero_point_change_to_the_top_eV": -0.05, "rev-vdW-DF2_prefactor_over_the_top_at_300_°C_per_s": "1.1e+13", "log10_rate_constant_per_s": {"rev-vdW-DF2": [2.6, 4.5, 5.8], "r²SCAN+rVV10": [1.3, 3.4, 4.9], "optB88-vdW": [2.4, 4.4, 5.7], "RPBE": [0.5, 2.7, 4.3], "range": [2.1, 1.8, 1.5], "range_without_RPBE": [1.3, 1.1, 0.9]}}}, "in_rev-vdW-DF2": {"apart": {"AlH3Cl*": "Al to 2 Al and 1 Ti; H to 1 Al (×2); H to 1 Al and 1 Ti", "TiCl3*": "Ti to 4 Al and 1 Ti; Cl to 1 Al (×3)", "AlH2Cl*": "Al to 2 Al and 1 Ti; H to 1 Al (×2)", "TiHCl3*": "Ti to 4 Al and 1 Ti; Cl to 1 Al (×3); H to 1 Al"}, "along_the_path": {"before": {"eV_against_the_top_on_the_structures_mesh": -0.37, "parting_Al1–H3_Å": 1.75, "forming_H3–Ti6_Å": 4.19, "bonded": "Al to 2 Al and 1 Ti; H to 1 Al (×2); H to 1 Al and 1 Ti; Ti to 4 Al and 1 Ti; Cl to 1 Al (×3)"}, "top": {"eV_against_the_top_on_the_structures_mesh": 0.0, "parting_Al1–H3_Å": 1.63, "forming_H3–Ti6_Å": 2.96, "bonded": "Al to 2 Al and 1 Ti; H to 1 Al; H to 1 Al and 1 Ti; Ti to 4 Al and 1 Ti; Cl to 1 Al (×3)"}, "after": {"eV_against_the_top_on_the_structures_mesh": -0.37, "parting_Al1–H3_Å": 1.73, "forming_H3–Ti6_Å": 1.89, "bonded": "Al to 3 Al and 1 Ti; H to 1 Al; H to 1 Al and 1 Ti; Ti to 3 Al and 1 Ti; Cl to 1 Al (×3)"}}, "at_the_top": {"bonds_to_the_slab_Å": {"Al1–Al(s)": [2.77, 2.81], "Al1–Ti(s)": [2.89], "H4–Al(s)": [1.73], "H5–Ti(s)": [1.83], "H5–Al(s)": [1.92], "Ti6–Ti(s)": [2.72], "Ti6–Al(s)": [2.87, 2.94, 2.99, 3.18], "Cl7–Al(s)": [2.51], "Cl8–Al(s)": [2.38], "Cl9–Al(s)": [2.48]}, "own_bonds_Å": {"Al1–Cl2": 2.16, "Al1–H3": 1.63, "Al1–H4": 1.78, "Al1–H5": 1.88, "Ti6–Cl7": 2.33, "Ti6–Cl8": 2.38, "Ti6–Cl9": 2.35}, "bader_charge_e": -2.16, "bader_charges_e": {"Al1": 1.95, "Cl2": -0.81, "H3": -0.7, "H4": -0.82, "H5": -0.83, "Ti6": 1.22, "Cl7": -0.7, "Cl8": -0.73, "Cl9": -0.73}, "work_function_eV": {"clean": 4.3, "with_it": 4.88}, "d_band_centre_of_the_bonded_atoms_when_clean_eV": 1.23, "largest_move_of_a_slab_atom_Å": 0.18, "wavenumbers_cm-1": "98i 41 60 68 78 84 105 116 131 145 161 163 186 213 283 309 349 353 451 545 593 645 815 1152 1340 1401 1660", "structure_Å": "Al1 0.00 0.00 1.54; Cl2 -1.40 0.43 3.13; H3 1.45 0.63 1.93; H4 0.31 -1.74 1.69; H5 -1.43 -0.54 0.44; Ti6 4.30 -0.05 1.51; Cl7 6.28 -1.00 2.29; Cl8 3.16 -1.94 2.40; Cl9 3.89 2.08 2.43; Ti(s) -0.88 0.03 -1.21; Al(s) 0.50 2.27 -0.06; Al(s) 0.51 -2.28 0.06; Al(s) -2.23 -2.18 -0.14; Ti(s) 4.52 0.03 -1.20; Al(s) 5.95 2.18 -0.05; Al(s) 3.19 -2.24 0.04; Al(s) 3.19 2.25 0.05; Al(s) 5.96 -2.06 0.05"}}, "doubts": ["Some of these results are doubtful; see the notes after them."], "notes_on_the_results": {"doubts": ["TiCl3* has a moment in r²SCAN+rVV10 that differs from rev-vdW-DF2's by over 2 μB, so that energy may include the slab's own magnetism."]}, "run_times": ["a search for a fragment's poses with the learned potential PET-MAD (89 atoms): 185 s on 16 vCPUs (AMD EPYC).", "a search for a step's saddles with the learned potential PET-MAD (93 atoms): 1,462 s on 16 vCPUs (AMD EPYC).", "rev-vdW-DF2 search for a saddle and its ends in our DFT code, with the learned potential PET-MAD choosing the steps, 2 runs (93 atoms): 468 to 823 s each on 16 vCPUs (AMD EPYC).", "rev-vdW-DF2 relaxation of a slab in our DFT code (84 atoms): 22 s on 16 vCPUs (AMD EPYC).", "rev-vdW-DF2 single point on a slab in our DFT code, with a search for lower electronic states, 3 runs (84 to 93 atoms): 16 to 311 s each on 16 vCPUs (AMD EPYC, Intel Xeon).", "r²SCAN+rVV10 single point on a slab in our DFT code, with a search for lower electronic states, 2 runs (84 to 93 atoms): 87 to 386 s each on 16 vCPUs (AMD EPYC, Intel Xeon).", "optB88-vdW single point on a slab in our DFT code, with a search for lower electronic states, 2 runs (84 to 93 atoms): 23 to 63 s each on 16 vCPUs (AMD EPYC).", "RPBE single point on a slab in our DFT code, with a search for lower electronic states, 2 runs (84 to 93 atoms): 21 to 26 s each on 16 vCPUs (AMD EPYC).", "searches for saddles and their ends with a learned potential, and not DFT (93 atoms): 8 s on one shared H100.", "rev-vdW-DF2 force constants of an adsorbate by finite differences in our DFT code, 2 runs (93 atoms): 241 to 1,135 s each on 16 vCPUs (AMD EPYC, Intel Xeon)."]}